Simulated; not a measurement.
{"formula": "Pb3ZrTi2O9", "space_group": "Cm", "property": "point defect", "of": {"defect": "O vacancy", "site": ["O", "2a", 0.1192, 0, 0.6615]}, "method": {"name": "r²SCAN supercell at one k-point, searched from several starting structures in PBEsol, corrected for its size, and set against HSE06's band edges", "program": "VASP 6.6.1, with our DFT code for the band edges and the permittivity, and pydefect 0.10.1 for the correction", "known_error": "Seven anion vacancies' levels were 0.6 eV from measured ones on average; formation energies were 0.5 eV off for Schottky and Frenkel pairs, nearly all in halides, and a like calculation of neutral oxygen vacancies was 0.8 eV off."}, "notes": ["In such a compound of Pb and Ti, HSE06's gap may be too wide as well as too narrow, and the levels' depths err with it. The edges' error also passes into the formation energies of charged states, and of those with a shallow or localised carrier.", "The remaining notes are on the crystal's structure and ground state.", "The gap in r²SCAN is typically 20 to 30% too narrow, by our tests."], "caution": "Some of these results are doubtful; see the notes after them.", "values": {"host_band_gap_eV": 3.38, "stable_charges": [2, 0], "further_charges_may_be_stable": true, "transition_levels": [{"charges": "+2/0", "above_valence_band_eV": 2.71, "below_conduction_band_eV": 0.68}], "formation_energy_with_fermi_level_at_valence_band_top_eV": {"+2": -2.37, "+1": 0.38, "0": 3.05}, "formation_energy_with_fermi_level_in_mid_gap_eV": 1.02, "growth_for_these_energies": {"favours_the_defect": "most", "chemical_potentials_from_elements_at_0_K_eV": {"O": -2.5}, "in_equilibrium_with": ["the phases into which the crystal would decompose, in its place", "elemental Pb", "solid PbO from the Materials Project"]}, "opposite_growth": {"chemical_potentials_from_elements_at_0_K_eV": {"O": -1.1}, "in_equilibrium_with": ["the phases into which the crystal would decompose, in its place", "O₂ gas at 1000 K and 1 bar"], "adds_to_formation_energy_eV": 1.4}, "capture_of_a_carrier": {"charge_before": 0, "captures": "hole", "zero_phonon_line_eV": 2.67, "relaxation_energy_eV": 0.8, "mean_phonon_energy_meV": 41, "huang_rhys_factor": 19.6, "classical_barrier_to_nonradiative_capture_eV": 1.1, "emission_peak_if_radiative_eV": 1.87, "emission_width_at_300_K_eV": 0.52}}, "structure": {"cell": {"a": 10.277, "b": 5.603, "c": 7.035, "beta": 85.87}, "sites": [["Pb", "2a", 0, 0, 0], ["Pb", "2a", 0.3346, 0, 0.3257], ["Pb", "2a", 0.6577, 0, 0.6918], ["Zr", "2a", 0.976, 0, 0.4957], ["Ti", "2a", 0.3055, 0, 0.8242], ["Ti", "2a", 0.6511, 0, 0.1651], ["O", "2a", 0.1192, 0, 0.6615], ["O", "2a", 0.4409, 0, -0.0332], ["O", "2a", 0.7878, 0, 0.3039], ["O", "4b", 0.0345, 0.2623, 0.297], ["O", "4b", 0.1962, 0.2527, -0.0254], ["O", "4b", 0.358, 0.2449, 0.6414]], "relaxed_in": "r²SCAN", "starting_structure": "a calculated one from the Materials Project"}, "ground_state": {"method": "r²SCAN", "program": "our DFT code", "energy_above_hull_meV_per_atom": 20, "magnetic_order": "none"}, "notes_on_the_results": {"notes": ["Charges from +2 to 0 were calculated, in a supercell of 90 atoms whose images lie 10.3 Å apart. There, at one mean-value k-point, away from Γ, VASP relaxed nine defect structures with PBEsol, and then, with r²SCAN, the best at each charge that the defect held. A relaxation stops, often at its first step in the second functional, once it is predicted to gain under 4 meV more in the first or 8 meV in the second, and that gain is counted. One that runs out of steps may have up to 50 meV left. The size correction (after Kumagai and Oba) uses a static permittivity of 22 to 172 by axis. Of three sites it is on the one that is lowest at a charge of +2, by 0.00 and 0.55 eV in PBEsol. Its other charges were started only there, and on another site its levels may differ. Of the six sites that O has, only three were calculated.", "Aligned by the mean electrostatic potential, HSE06's valence-band top lies 0.40 eV below r²SCAN's, and its conduction-band bottom 0.51 eV above r²SCAN's, whose gap is 2.48 eV with the supercell's settings. These values leave out spin–orbit coupling, which narrows the ground state's gap by 0.03 eV. Unless it is said below, a deep level stays put while those edges move, so its depth changes by that edge's shift.", "The level (+2/0) takes more than one electron at once, but there the charge +1 lies 0.04 eV higher, so near that a negative U isn't shown.", "At a charge of +2, its nearest Zr (at first 1.94 Å away) moves about 0.55 Å outwards, and its nearest Ti (at first 2.30 Å away) moves about 0.15 Å outwards. At a charge of 0, its nearest Zr (at first 1.94 Å away) moves about 0.25 Å outwards, and its nearest Ti (at first 2.30 Å away) moves about 0.1 Å outwards.", "These energies put the crystal 20 meV per atom above its competing phases of other formulas, which is within the functional's error, so it is taken as level with them, which narrows the chemical potentials' range or fixes them.", "At a charge of 0 the defect can capture a hole from the valence-band top, which frees 2.67 eV. The atoms then move, by 5.4 amu^½ Å in mass-weighted distance, and give 0.80 eV to phonons, so the emission peaks at 1.87 eV. Of that relaxation, 0.27 eV is the correction for the cell's size, mostly for the ions' polarisation beyond it. The motion and its forces are only those within the cell. By the forces that set off that motion, the phonons' mean energy is 41 meV, and so the Huang–Rhys factor is 20. That makes the band 0.42 eV wide at half its height in the cold, and 0.52 eV at 300 K. The two states' parabolas cross 1.1 eV up, which is the classical barrier to capture without light. Any error in HSE06's gap passes into these energies. This capture is at the level (+1/0), 2.67 eV above the valence-band top and 0.71 eV below the conduction-band bottom. That isn't among the levels above, since the state at a charge of +1 misses being stable by 0.04 eV where it comes nearest. In that state, with one unpaired electron and 36% of the atoms' spin on one Zr and one Pb, its nearest Zr (at first 1.94 Å away) moves about 0.3 Å outwards, and its nearest Ti (at first 2.30 Å away) moves about 0.1 Å outwards. Stiff modes rule the phonons' mean energy, so the Huang–Rhys factor is a lower bound. In our tests in GaN, this method's emission peaks were 0.15 to 0.9 eV too low.", "No run was made at a negative charge, since the search stops where PBEsol shows no level of the defect's own for more electrons, so such a state isn't ruled out.", "O₂ is taken as no richer than at 1000 K and 1 bar, and all else is at 0 K. With the Fermi level less than 1.18 eV above the valence-band top its energy is below zero, so it would form until it had pushed the Fermi level back."]}, "run_times": {"this_property": ["Our DFT code, r²SCAN single point (15 atoms, 48 k-points): 14 s on 4 vCPUs (Intel Xeon).", "Our DFT code, HSE06 single point with band energies (15 atoms, 48 k-points, bands at 4 k-points): 63 s on 16 vCPUs (AMD EPYC).", "Our DFT code, r²SCAN single point with band energies (15 atoms, 90 k-points, bands at 4 k-points): 22 s on 4 vCPUs (Intel Xeon).", "Our DFT code, r²SCAN DFPT Γ-point phonons, permittivity and Born charges with their ground state (15 atoms, 48 k-points, further k-points of its own for the field's response): 40 s on 16 vCPUs (AMD EPYC).", "Our DFT code, r²SCAN DFPT Γ-point phonons with their ground state (15 atoms, 240 k-points): 98 s on 16 vCPUs (AMD EPYC).", "pydefect, finite-size charge corrections, 13 runs: 2 to 6 s each on 4 vCPUs, summing to 46 s.", "Its runs, timed or not, include those on the perfect crystal, and any on an element, but not those behind its hull of competing phases."]}}